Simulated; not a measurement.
{"formula": "BaP10", "space_group": "Cmc2_1", "property": "surface energy and band edges", "of": {"face": "(0 1 1)", "terminations": ["half a plane of P, with 2 P at 1.04 Å and 2 P at 1.33 Å beneath it as cut", "half a plane of P, with P at 0.15 Å beneath it as cut"]}, "method": {"name": "r²SCAN on a slab, with HSE06 for the band edges that are marked so", "program": "dft", "known_error": "We haven't tested such a face's values against measurement."}, "notes": ["The cut leaves half of one plane on each side, and a face that ends in a whole plane can have very different values.", "The slab's two sides differ, so its energy and stress are their means, and any pair of numbers is in the order of the terminations.", "The slab is bare and stoichiometric. A learned potential (PET-OMat) chose its cut and starting positions, from which r²SCAN relaxed it, with its middle held. A reconstruction may have been missed.", "The remaining notes are on the crystal's structure and ground state.", "The gap in r²SCAN is typically 20 to 30% too narrow, by our tests."], "caution": "Some of these results are doubtful; see the notes after them.", "structure": {"cell": {"a": 6.485, "b": 12.864, "c": 12.119}, "sites": [["Ba", "4a", 0, 0.1868, 0], ["P", "4a", 0, 0.0682, 0.4482], ["P", "4a", 0, 0.0907, 0.726], ["P", "4a", 0, 0.1879, 0.5779], ["P", "4a", 0, 0.3901, 0.4005], ["P", "4a", 0, 0.4087, 0.2234], ["P", "4a", 0, 0.4471, 0.9404], ["P", "8b", 0.2453, 0.3746, 0.8409], ["P", "8b", 0.2496, 0.0228, 0.1906]], "relaxed_in": "r²SCAN", "starting_structure": "a calculated one from the Materials Project", "slab": {"atoms": 110, "thickness_A": 22.1, "surface_cell": {"a": 6.48, "b": 17.67, "gamma": 90.0}}}, "values": {"mean_surface_energy_J_per_m2": 0.42, "ionisation_energy_eV": null, "electron_affinity_eV": null, "mean_tensile_surface_stress_averaged_over_directions_N_per_m": 0.2, "outer_atoms_move_out_from_slab_middle_A": [{"P": -0.36}, {"P": -0.11}]}, "ground_state": {"method": "r²SCAN", "program": "dft", "energy_above_hull_meV_per_atom": 0, "magnetic_order": "none"}, "notes_on_the_results": {"notes": ["Once relaxed, the slab seems to have an electric field inside, which tilts its levels from one face to the other. So its levels are unreliable, and aren't given as values.", "Relaxing forms new P–P bonds of 2.24 Å in place of severed ones.", "It moves P atoms by up to 1.2 Å, so the values are of a face that has rearranged, and may no longer end as it was cut.", "The slab has a gap of at most 0.2 eV, because its faces have states of their own or charge passes between them. Moments or a larger reconstruction could widen the gap and lower the energy.", "The cut breaks 8.7 Ba–P (3.34 to 3.60 Å) and 2.6 P–P (2.19 to 2.23 Å) bonds per nm², besides 0.9 Ba–P (3.93 Å) contacts, for the two new faces together.", "Another cut of this face gives 0.42 J/m², as the mean of its two sides."]}, "run_times": {"this_property": ["The learned potential PET-OMat, first guess at the structure, which DFT may not use (22 atoms): 12 s on 4 vCPUs (AMD EPYC).", "The learned potential PET-OMat, screening and relaxations of candidate slabs, 5 runs (at most 128 atoms): from 63 s (1 face) to 4.8 min (13 faces) on 16 vCPUs, summing to 12 min.", "r²SCAN relaxation in a fixed cell, 9 runs (cell with vacuum): from 30 s (44 atoms, 6 k-points, 7 steps) to 5.5 min (110 atoms, 18 k-points, 7 steps) on 16 vCPUs (AMD EPYC), summing to 16 min.", "r²SCAN single point, 28 runs: from 14 s (44 atoms, 12 k-points) to 6.0 min (110 atoms, 36 k-points, cell with vacuum) on 16 vCPUs (AMD EPYC), summing to 46 min.", "r²SCAN single point, 7 runs: from 19 s (22 atoms, 32 k-points) to 59 s (22 atoms, 80 k-points) on 4 vCPUs (AMD EPYC), summing to 4.1 min.", "r²SCAN single point with band energies, 3 runs (bands at 14 k-points, cell with vacuum): from 75 s (66 atoms, 12 k-points) to 3.4 min (110 atoms, 10 k-points) on 16 vCPUs (AMD EPYC), summing to 5.9 min.", "r²SCAN single point with band energies, 2 runs (22 atoms, bands at 1 k-point): 21 s (24 k-points) and 30 s (75 k-points) on 4 vCPUs (AMD EPYC).", "HSE06 single point with band energies (22 atoms, 75 k-points, bands at 5 k-points): 61 s on 32 vCPUs (AMD EPYC).", "HSE06 single point, 3 runs (cell with vacuum): from 2.3 min (44 atoms, 2 k-points) to 27 min (44 atoms, 6 k-points) on 16 vCPUs (AMD EPYC), summing to 44 min.", "HSE06 single point (66 atoms, 8 k-points, cell with vacuum): 65 min on 32 vCPUs (AMD EPYC).", "Together these used 68 vCPU-hours.", "These runs were for 8 cuts of its faces together."]}}